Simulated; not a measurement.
{"formula": "Y4Hf3O12", "space_group": "P-1", "property": "point defect", "of": {"defect": "interstitial H"}, "method": {"name": "HSE06 supercell at one k-point, with the atoms held where r²SCAN left them after a search in PBEsol, and corrected for its size", "program": "VASP 6.6.1, with our DFT code for the band gap and the permittivities, and pydefect 0.10.1 for the correction", "known_error": "Hydrogen's levels were 0.09 eV from measured ones on average in eight semiconductors, though in wide gaps it came out deep where a shallow state is also seen."}, "notes": ["Charges from +1 to −1 were calculated, in a supercell of 114 atoms whose images lie 9.7 Å apart. There, at one mean-value k-point, away from Γ, VASP relaxed eleven defect structures with PBEsol, and then, with r²SCAN, the best at each charge that the defect held. A relaxation stops, often at its first step in the second functional, once it is predicted to gain under 4 meV more in the first or 8 meV in the second, and that gain is counted. One that runs out of steps may have up to 50 meV left. The size correction (after Kumagai and Oba) uses a static permittivity of 17 to 21 by axis.", "VASP then ran HSE06 on four of the defect's structures and on the perfect cell, with the atoms held. Those are the states that were stable in r²SCAN or might become so, and the hybrid hasn't tested any other charge. The valence-band top is the perfect cell's highest level, moved by r²SCAN's step from its k-point to the true top, and the gap of 6.1 eV is HSE06's by our DFT code. These values leave out spin–orbit coupling, which hardly changes the ground state's gap.", "Only its likeliest places were calculated, so a lower one may have been missed. Only the nearest neighbours are listed, so longer bonds may be left out.", "The remaining notes are on the crystal's structure and ground state.", "The gap in r²SCAN is typically 20 to 30% too narrow, by our tests."], "caution": "Some of these results are doubtful; see the notes after them.", "structure": {"cell": {"a": 6.336, "b": 6.432, "c": 12.714, "alpha": 99.26, "beta": 99.21, "gamma": 99.31}, "sites": [["Y", "2i", 0.1139, 0.1332, 0.4016], ["Y", "2i", 0.1909, 0.3888, 0.6822], ["Y", "2i", 0.2045, 0.3902, 0.1815], ["Y", "2i", 0.358, 0.6951, 0.9483], ["Hf", "2i", 0.1073, 0.1426, 0.9055], ["Hf", "2i", 0.3525, 0.6708, 0.4476], ["Hf", "2i", 0.4911, 0.9929, 0.7467], ["O", "2i", 0.0647, 0.8337, 0.9622], ["O", "2i", 0.0698, 0.4129, 0.8426], ["O", "2i", 0.0916, 0.8182, 0.4615], ["O", "2i", 0.0952, 0.4338, 0.343], ["O", "2i", 0.1796, 0.0545, 0.7165], ["O", "2i", 0.1851, 0.0328, 0.2039], ["O", "2i", 0.3132, 0.402, 0.028], ["O", "2i", 0.3287, 0.423, 0.534], ["O", "2i", 0.4223, 0.076, 0.9046], ["O", "2i", 0.4263, 0.7005, 0.2944], ["O", "2i", 0.4273, 0.6835, 0.7783], ["O", "2i", 0.476, 0.1161, 0.4106]], "relaxed_in": "r²SCAN", "starting_structure": "a guess, made by putting other elements into another crystal's structure, and relaxing or resizing it with learned potentials"}, "values": {"host_band_gap_eV": 6.12, "stable_charges": [1, -1], "transition_levels": [{"charges": "+1/-1", "above_valence_band_eV": 3.59, "below_conduction_band_eV": 2.52}]}, "ground_state": {"method": "r²SCAN", "program": "our DFT code", "energy_above_hull_meV_per_atom": 10, "magnetic_order": "none"}, "notes_on_the_results": {"notes": ["As the Fermi level rises through the gap, the defect's charge goes from +1 to −1. (+1/−1) lies 3.59 eV above the valence-band top and 2.52 eV below the conduction-band bottom. It takes more than one electron at once (negative U), and there the charge 0 lies 1.54 eV higher.", "Counting from the valence-band top, the study from r²SCAN's energies, in the same gap, has (+1/−1) at 3.50 eV.", "At a charge of +1, it has 1 O at 0.98 Å. At a charge of −1, it has 1 Hf at 2.05 Å, 2 Y at 2.23 to 2.29 Å and 3 O at 2.36 to 2.41 Å.", "HSE06 often makes so wide a gap too narrow, by a few tenths of an eV or, in the widest, by over 2 eV, so levels may lie further from one edge or both than is given, and one just inside the true gap may be missed.", "The remaining notes are on the crystal's structure and ground state.", "The crystal lies 10 meV per atom above another structure of this formula, one from our own calculations in space group P-1 too but with its atoms arranged differently."]}, "run_times": {"this_property": ["Our DFT code, r²SCAN single point (38 atoms, 24 k-points): 10 s on 16 vCPUs (AMD EPYC).", "Our DFT code, HSE06 single point with band energies (38 atoms, 12 k-points, bands at 6 k-points): 7.8 min on 16 vCPUs (AMD EPYC).", "Our DFT code, r²SCAN single point with band energies (38 atoms, 50 k-points, bands at 4 k-points): 20 s on 16 vCPUs (Intel Xeon).", "Our DFT code, r²SCAN DFPT Γ-point phonons, permittivity and Born charges with their ground state (38 atoms, 24 k-points, further k-points of its own for the field's response): 3.6 min on 16 vCPUs (AMD EPYC).", "pydefect, finite-size charge corrections, 21 runs: 2 to 4 s each on 4 vCPUs (AMD EPYC), summing to 58 s.", "Its runs, timed or not, include those on the perfect crystal, and the semilocal search for the defect's structures."]}}